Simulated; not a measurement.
{"material": "LiPb", "structure_type": "space group Pm-3m", "space_group": "Pm-3m (221)", "method": "Plane-wave PAW DFT, on a perfect, fully ordered crystal. r²SCAN, PBEsol and RPBE each relaxed it at 0 K within its space group, and searched its primitive cell for a lower electronic or magnetic state. Each keeps its own lattice. The main method is r²SCAN, whose lattice and moments any further method takes, with no such search. Spin–orbit coupling is left out unless it's named. The linearised Boltzmann equation was solved with harmonic phonons and their couplings from density-functional perturbation theory. It leaves out thermal expansion, anharmonicity, defects, and scattering by other electrons or by spins. A mean resistivity is that of the mean conductivity. A mean free path is the Fermi surface's ρλ over the resistivity, unless it's weighted by the current.", "lab_check": "This method missed its lab check. At room temperature the main method differed from the measured phonon-limited resistivities of 10 compounds by a factor of 1.6 on average (7 too low). Studies of one compound can differ by 70%. It differed from 16 less certain values, most of which include defects' resistance, by a factor of 1.9 on average (15 too low).", "conventional_cell_by_method": {"r²SCAN": {"a_A": 3.5421}, "PBEsol": {"a_A": 3.5122}, "RPBE": {"a_A": 3.6222}}, "primitive_cell_in_r²SCAN": {"vectors_A": [[3.5421, 0.0, 0.0], [0.0, 3.5421, 0.0], [0.0, 0.0, 3.5421]], "fractional_sites": [["Li", 0.0, 0.0, 0.0], ["Pb", 0.5, 0.5, 0.5]]}, "doubts": ["Some of these results are doubtful; see the notes after them."], "by_method": {"PBEsol": {"resistivity_uohm_cm": {"295 K": 12.7, "373 K": 16.1, "673 K": 28.9}, "at_295_K": {"mean_free_path_nm": 6.55, "current_weighted_mean_free_path_nm": 6.85}, "on_the_0_K_Fermi_surface": {"electron_phonon_coupling": 0.824, "transport_coupling": 0.989, "log_mean_phonon_meV": 6.02, "squared_plasma_energy_eV2": 86.9}}, "RPBE": {"resistivity_uohm_cm": {"295 K": 15.3, "373 K": 19.3, "673 K": 34.6}, "at_295_K": {"mean_free_path_nm": 5.83, "current_weighted_mean_free_path_nm": 6.0}, "on_the_0_K_Fermi_surface": {"electron_phonon_coupling": 0.867, "transport_coupling": 1.03, "log_mean_phonon_meV": 5.63, "squared_plasma_energy_eV2": 76.6}}}, "no_result_at_295_K": {"r²SCAN": "Its harmonic phonons have imaginary modes, of up to 5.8i meV, beside which the resistivity has no converged value. With any such modes left out, the bulk's mean came to 23.7 µΩ cm at 295 K, which may be far off.", "r²SCAN with spin–orbit coupling": "Its harmonic phonons have imaginary modes, of up to 7.2i meV, beside which the resistivity has no converged value. With any such modes left out, the bulk's mean came to 34.4 µΩ cm at 295 K, which may be far off."}, "no_result_at_373_K": {"r²SCAN": "Its harmonic phonons have imaginary modes, of up to 5.7i meV, beside which the resistivity has no converged value. With any such modes left out, the bulk's mean came to 29.9 µΩ cm at 373 K, which may be far off.", "r²SCAN with spin–orbit coupling": "Its harmonic phonons have imaginary modes, of up to 7.1i meV, beside which the resistivity has no converged value. With any such modes left out, the bulk's mean came to 43.6 µΩ cm at 373 K, which may be far off."}, "no_result_at_673_K": {"r²SCAN": "Its harmonic phonons have imaginary modes, of up to 5.2i meV, beside which the resistivity has no converged value. With any such modes left out, the bulk's mean came to 53.2 µΩ cm at 673 K, which may be far off.", "r²SCAN with spin–orbit coupling": "Its harmonic phonons have imaginary modes, of up to 6.6i meV, beside which the resistivity has no converged value. With any such modes left out, the bulk's mean came to 79.8 µΩ cm at 673 K, which may be far off."}, "mean_resistivity_at_295_K": {"range_across_methods_as_percent_of_their_mean": 19.0, "over_copper's_in_the_same_functional": {"PBEsol": 7.82, "RPBE": 8.2}}, "notes_on_the_results": {"doubts": ["In r²SCAN, PBEsol, RPBE and r²SCAN with spin–orbit coupling the program warned that its phonons hadn't converged with their meshes.", "Its lattice has imaginary harmonic phonons at 295 K in r²SCAN and r²SCAN with spin–orbit coupling, of up to 7.2i meV. Whether the real crystal keeps this structure wasn't calculated."]}, "run_times": ["r²SCAN relaxation of the crystal, with a search for lower electronic states, in the DFT code (2 atoms): 22 s on 32 vCPUs (Intel Xeon).", "PBEsol relaxation of the crystal, with a search for lower electronic states, in the DFT code (2 atoms): 11 s on 32 vCPUs (Intel Xeon).", "RPBE relaxation of the crystal, with a search for lower electronic states, in the DFT code (2 atoms): 10 s on 32 vCPUs (AMD EPYC).", "r²SCAN phonons and phonon-limited resistivity, in the DFT code, 3 runs (2 atoms): 25 to 65 s each on one H100.", "PBEsol phonons and phonon-limited resistivity, in the DFT code, 2 runs (2 atoms): 39 to 46 s each on one H100.", "RPBE phonons and phonon-limited resistivity, in the DFT code, 2 runs (2 atoms): 51 to 72 s each on one H100.", "r²SCAN with spin–orbit coupling phonons and phonon-limited resistivity, in the DFT code, 2 runs (2 atoms): 37 to 43 s each on one H100."]}